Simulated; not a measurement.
{"formula": "LiH2PO4", "space_group": "Pna2_1", "property": "phonon spectrum", "method": {"name": "harmonic phonons by finite displacements in r²SCAN", "program": "The DFT code for the forces and phonopy 4.13 for the interpolation, with our own scripts for the force constants and sums", "known_error": "In our tests of r²SCAN on insulators without moments, the highest optical frequency at Γ, without any longitudinal shift, was typically 1.3% from the measured one (91 crystals) and the entropy at 298 K 1.2% (62), with nine in ten within about 6 and 4%, but one soft polar mode was 30% too low."}, "notes": ["The force constants are from frozen waves at 8 distinct wavevectors, on a superlattice that is at least 12 Å across.", "The LO–TO splitting is from Born charges and ε∞ found by perturbation theory with r²SCAN.", "The optical frequencies at Γ are without the shift of the longitudinal modes.", "The sums over the modes are given whether or not the crystal survives to each temperature, and leave out anharmonicity and thermal expansion.", "An instability between the calculated wavevectors could be missed, as could a weak one to a uniform strain.", "The Debye temperature is that of a Debye spectrum with the same mean frequency, and can lie far from the usual one, which rests on the sound waves.", "The dispersion's lines are in the reciprocal axes of the conventional cell, and run from Γ up to the wave that doubles the primitive cell. A point with * is interpolated, which is least sure for the lowest branches, and can make a real mode imaginary. At ζ = 0 the longitudinal modes have their shift for that direction. Only the lowest and the highest modes are listed, and … stands for the rest.", "Wavevectors q are in the reciprocal axes of the conventional cell.", "The remaining notes are on the crystal's structure and ground state.", "The gap in r²SCAN is typically 20 to 30% too narrow, by our tests."], "values": {"has_imaginary_modes": false, "highest_frequency_cm-1": 3289, "optical_frequencies_at_gamma_cm-1": [78, 92, 102, 115, 117, 120, 120, 125, 136, 137, 146, 157, 158, 160, 173, 199, 225, 235, 236, 256, 273, 325, 336, 347, 368, 376, 380, 382, 397, 399, 401, 409, 419, 423, 423, 427, 438, 442, 462, 479, 494, 496, 518, 521, 521, 545, 556, 559, 563, 565, 566, 567, 574, 785, 788, 797, 802, 857, 868, 881, 885, 887, 889, 916, 925, 933, 944, 952, 972, 1065, 1065, 1090, 1122, 1165, 1182, 1185, 1192, 1250, 1251, 1256, 1265, 1272, 1273, 1305, 1348, 2694, 2697, 2747, 2797, 3209, 3212, 3251, 3252], "highest_longitudinal_frequency_at_gamma_cm-1": 3289, "frequencies_at_zone_boundary_cm-1": {"q = (0, 1/2, 0)": [65, 65, 67, 67, 94, 94, 115, 115, 124, 124, 125, 125, 141, 141, 160, 160, 189, 189, 193, 193, 230, 230, 255, 255, 329, 329, 368, 368, 374, 374, 385, 385, 410, 410, 413, 413, 420, 420, 447, 447, 461, 461, 497, 497, 500, 500, 521, 521, 549, 549, 558, 558, 569, 569, 573, 573, 789, 789, 798, 798, 860, 860, 885, 885, 888, 888, 922, 922, 940, 940, 965, 965, 1062, 1062, 1113, 1113, 1176, 1176, 1193, 1193, 1253, 1253, 1263, 1263, 1274, 1274, 1352, 1352, 2697, 2697, 2782, 2782, 3210, 3210, 3272, 3272], "q = (0, 0, 1/2)": [66, 66, 67, 67, 91, 91, 119, 119, 124, 124, 128, 128, 158, 158, 159, 159, 173, 173, 178, 178, 246, 246, 259, 259, 335, 335, 364, 364, 365, 365, 389, 389, 410, 410, 418, 418, 423, 423, 443, 443, 454, 454, 490, 490, 520, 520, 529, 529, 547, 547, 560, 560, 569, 569, 573, 573, 791, 791, 797, 797, 871, 871, 874, 874, 890, 890, 923, 923, 941, 941, 960, 960, 1078, 1078, 1119, 1119, 1174, 1174, 1194, 1194, 1252, 1252, 1261, 1261, 1291, 1291, 1315, 1315, 2724, 2724, 2814, 2814, 3211, 3211, 3251, 3251], "q = (1/2, 1/2, 1/2)": [68, 68, 80, 80, 97, 97, 101, 101, 127, 127, 127, 127, 160, 160, 170, 170, 197, 197, 209, 209, 215, 215, 247, 247, 350, 350, 356, 356, 373, 373, 391, 391, 404, 404, 406, 406, 433, 433, 440, 440, 467, 467, 478, 478, 511, 511, 513, 513, 549, 549, 551, 551, 578, 578, 578, 578, 792, 792, 797, 797, 876, 876, 877, 877, 899, 899, 903, 903, 946, 946, 961, 961, 1080, 1080, 1096, 1096, 1185, 1185, 1202, 1202, 1253, 1253, 1259, 1259, 1294, 1294, 1300, 1300, 2738, 2738, 2753, 2753, 3239, 3239, 3241, 3241], "q = (1/2, 0, 1/2)": [70, 70, 70, 70, 107, 107, 107, 107, 128, 128, 128, 128, 160, 160, 160, 160, 186, 186, 186, 186, 242, 242, 242, 242, 353, 353, 353, 353, 384, 384, 384, 384, 409, 409, 409, 409, 433, 433, 433, 433, 470, 470, 470, 470, 515, 515, 515, 515, 554, 554, 554, 554, 575, 575, 575, 575, 794, 794, 794, 794, 876, 876, 876, 876, 902, 902, 902, 902, 956, 956, 956, 956, 1091, 1091, 1091, 1091, 1192, 1192, 1192, 1192, 1256, 1256, 1256, 1256, 1296, 1296, 1296, 1296, 2748, 2748, 2748, 2748, 3238, 3238, 3238, 3238], "q = (1/2, 1/2, 0)": [71, 71, 80, 80, 102, 102, 110, 110, 119, 119, 129, 129, 152, 152, 174, 174, 179, 179, 187, 187, 239, 239, 251, 251, 349, 349, 365, 365, 374, 374, 390, 390, 399, 399, 403, 403, 433, 433, 446, 446, 457, 457, 474, 474, 497, 497, 526, 526, 547, 547, 560, 560, 575, 575, 581, 581, 789, 789, 799, 799, 864, 864, 886, 886, 901, 901, 906, 906, 946, 946, 966, 966, 1073, 1073, 1106, 1106, 1186, 1186, 1193, 1193, 1252, 1252, 1264, 1264, 1275, 1275, 1321, 1321, 2696, 2696, 2776, 2776, 3239, 3239, 3245, 3245], "q = (1/2, 0, 0)": [72, 72, 81, 81, 94, 94, 100, 100, 121, 121, 133, 133, 142, 142, 156, 156, 180, 180, 208, 208, 232, 232, 259, 259, 346, 346, 363, 363, 375, 375, 386, 386, 398, 398, 406, 406, 433, 433, 444, 444, 455, 455, 476, 476, 499, 499, 528, 528, 549, 549, 562, 562, 576, 576, 584, 584, 786, 786, 801, 801, 862, 862, 895, 895, 900, 900, 904, 904, 938, 938, 986, 986, 1072, 1072, 1106, 1106, 1181, 1181, 1197, 1197, 1254, 1254, 1260, 1260, 1273, 1273, 1317, 1317, 2695, 2695, 2779, 2779, 3231, 3231, 3251, 3251], "q = (0, 1/2, 1/2)": [73, 73, 81, 81, 99, 99, 112, 112, 119, 119, 140, 140, 146, 146, 162, 162, 182, 182, 204, 204, 211, 211, 257, 257, 334, 334, 364, 364, 375, 375, 385, 385, 401, 401, 414, 414, 429, 429, 447, 447, 461, 461, 492, 492, 512, 512, 530, 530, 544, 544, 554, 554, 563, 563, 583, 583, 788, 788, 803, 803, 866, 866, 878, 878, 890, 890, 922, 922, 935, 935, 967, 967, 1077, 1077, 1105, 1105, 1172, 1172, 1197, 1197, 1254, 1254, 1262, 1262, 1296, 1296, 1314, 1314, 2723, 2723, 2791, 2791, 3210, 3210, 3263, 3263]}, "dispersion_cm-1": {"(ζ, 0, 0)": {"ζ = 0": [0, 0, 0, 78, 92, 102, 115, 117, 120, 120, 125, 136, 137, 147, 157, 160, 164, "…", 2825, 3209, 3251, 3251, 3252], "ζ = 1/4*": [42, 44, 57, 77, 97, 106, 107, 109, 115, 125, 128, 132, 138, 146, 160, "…", 2810, 3216, 3245, 3251, 3252], "ζ = 1/2": [72, 72, 81, 81, 94, 94, 100, 100, 121, 121, 133, 133, 142, 142, 156, 156, 180, 180, 208, 208, 232, 232, 259, 259, 346, 346, 363, 363, 375, 375, "…", 1317, 1317, 2695, 2695, 2779, 2779, 3231, 3231, 3251, 3251]}, "(0, ζ, 0)": {"ζ = 0": [0, 0, 0, 78, 92, 102, 115, 117, 120, 122, 126, 136, 137, 147, 157, 158, 168, "…", 2797, 3209, 3212, 3251, 3289], "ζ = 1/4*": [36, 36, 56, 80, 90, 102, 110, 114, 120, 124, 125, 137, 139, 144, 157, 165, "…", 2792, 3209, 3211, 3257, 3284], "ζ = 1/2": [65, 65, 67, 67, 94, 94, 115, 115, 124, 124, 125, 125, 141, 141, 160, 160, 189, 189, 193, 193, 230, 230, 255, 255, 329, 329, 368, 368, 374, 374, "…", 1352, 1352, 2697, 2697, 2782, 2782, 3210, 3210, 3272, 3272]}, "(0, 0, ζ)": {"ζ = 0": [0, 0, 0, 78, 99, 102, 115, 117, 120, 120, 125, 136, 137, 147, 157, 158, 160, "…", 2828, 3210, 3212, 3251, 3252], "ζ = 1/4*": [38, 38, 59, 77, 96, 100, 110, 117, 120, 124, 126, 136, 143, 146, 161, "…", 2824, 3210, 3212, 3251, 3251], "ζ = 1/2": [66, 66, 67, 67, 91, 91, 119, 119, 124, 124, 128, 128, 158, 158, 159, 159, 173, 173, 178, 178, 246, 246, 259, 259, 335, 335, 364, 364, 365, 365, "…", 1315, 1315, 2724, 2724, 2814, 2814, 3211, 3211, 3251, 3251]}}, "density_of_states": {"bin_width_cm-1": 200, "percent_of_modes": [20, 14, 24, 3, 13, 8, 9, 0, 0, 0, 0, 0, 0, 4, 0, 0, 4]}, "mean_frequency_cm-1": 789, "mean_frequency_by_element_cm-1": {"Li": 416, "H": 1615, "P": 632, "O": 508}, "debye_temperature_of_the_mean_frequency_K": 1513, "widest_gap_cm-1": 1336, "branch_groups": [{"branches": 24, "range_cm-1": [0, 287], "kinetic_energy_percent": {"O": 77, "P": 16}}, {"branches": 32, "range_cm-1": [325, 591], "kinetic_energy_percent": {"O": 55, "Li": 34}}, {"branches": 4, "range_cm-1": [785, 803], "kinetic_energy_percent": {"H": 83, "O": 14}}, {"branches": 12, "range_cm-1": [857, 994], "kinetic_energy_percent": {"O": 47, "H": 36, "P": 17}}, {"branches": 4, "range_cm-1": [1062, 1134], "kinetic_energy_percent": {"O": 66, "P": 30}}, {"branches": 4, "range_cm-1": [1165, 1208], "kinetic_energy_percent": {"O": 47, "P": 31, "H": 23}}, {"branches": 4, "range_cm-1": [1250, 1266], "kinetic_energy_percent": {"H": 82, "O": 11}}, {"branches": 4, "range_cm-1": [1272, 1358], "kinetic_energy_percent": {"H": 77, "O": 13, "P": 10}}, {"branches": 4, "range_cm-1": [2694, 2828], "kinetic_energy_percent": {"H": 92}}, {"branches": 4, "range_cm-1": [3209, 3289], "kinetic_energy_percent": {"H": 94}}], "zero_point_energy_meV_per_atom": 146.7, "vibrational_free_energy_meV_per_atom": {"50 K": 147, "100 K": 145, "200 K": 139, "298 K": 129, "600 K": 70, "1000 K": -52}, "vibrational_entropy_J_per_K_mol_atoms": {"50 K": 1.0, "100 K": 3.3, "200 K": 8.3, "298 K": 12.8, "600 K": 24.0, "1000 K": 34.4}, "isochoric_heat_capacity_J_per_K_mol_atoms": {"50 K": 2.1, "100 K": 4.9, "200 K": 9.6, "298 K": 13.1, "600 K": 18.8, "1000 K": 21.6}, "isochoric_specific_heat_at_298_K_J_per_g_K": 1.01, "mean_on_site_force_constant_N_per_m": {"Li": 76, "H": 210, "P": 1071, "O": 422}, "rms_displacement_along_one_axis_at_298_K_Å": {"Li": 0.12, "H": 0.162, "P": 0.098, "O": 0.123}, "rms_displacement_along_one_axis_at_0_K_Å": {"Li": 0.082, "H": 0.128, "P": 0.047, "O": 0.066}, "rms_displacement_by_axis_at_298_K_Å": {"Li": {"a": 0.122, "b": 0.117, "c": 0.12}, "H": {"a": 0.165, "b": 0.158, "c": 0.164}, "P": {"a": 0.104, "b": 0.096, "c": 0.095}, "O": {"a": 0.131, "b": 0.118, "c": 0.121}}}, "structure": {"cell": {"a": 6.249, "b": 7.606, "c": 6.862}, "sites": [["Li", "4a", 0.0128, 0.2299, 0], ["H", "4a", -0.0217, 0.1055, 0.5627], ["H", "4a", 0.0452, 0.6415, 0.8859], ["P", "4a", 0.2022, 0.571, 0.1732], ["O", "4a", 0.0667, 0.4087, 0.1936], ["O", "4a", 0.0695, 0.004, 0.5994], ["O", "4a", 0.1154, 0.6951, 0.0057], ["O", "4a", 0.2293, 0.6854, 0.3495]], "relaxed_in": "r²SCAN", "starting_structure": "a measured one from the Crystallography Open Database"}, "ground_state": {"method": "r²SCAN", "program": "dft", "energy_above_hull_meV_per_atom": 0, "magnetic_order": "none"}, "notes_on_the_results": {"notes": ["The zone's boundary is listed only where a wave doubles the cell. The softest mode there has 66% of its kinetic energy on O and 28% on P. O moves furthest."]}, "run_times": {"this_property": ["r²SCAN single point (32 atoms, 32 k-points): 18 s on 4 vCPUs (AMD EPYC).", "r²SCAN single point, 218 runs: from 5 s (32 atoms, 32 k-points) to 21 s (64 atoms, 16 k-points) on 16 vCPUs, summing to 44 min.", "r²SCAN DFPT permittivity and Born charges with their ground state (32 atoms, 36 k-points, further k-points of its own for the field's response): 12 s on 16 vCPUs (AMD EPYC).", "phonopy, phonon spectrum and thermal properties from given force constants (32 atoms): 6 s on 4 vCPUs (AMD EPYC).", "phonopy, phonon density of states from given force constants (32 atoms): 3 s on 4 vCPUs (AMD EPYC).", "phonopy, phonon dispersion from given force constants (32 atoms): 2 s on 4 vCPUs (AMD EPYC).", "Together these used 12 vCPU-hours."]}}